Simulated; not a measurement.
{"formula": "Pd2In", "space_group": "Pnma", "property": "pair of antisites", "of": {"defect": "In and Pd on each other's sites", "charge": 0}, "method": {"name": "r²SCAN supercell, relaxed in a fixed cell", "program": "dft", "known_error": "It wasn't checked against measurement; in seven tests a larger cell changed it by up to 0.34 eV, and may change it by more where the two atoms aren't neighbours or leave their sites."}, "notes": ["Two nearby atoms of unlike elements, from among In and Pd, were exchanged in a supercell of 48 atoms that repeats every 10.0 Å, and all atoms were relaxed in the fixed cell.", "An element's sites are numbered in the order in which the structure lists them."], "structure": {"cell": {"a": 5.654, "b": 4.234, "c": 8.278}, "sites": [["Pd", "4c", 0.0677, 0.25, 0.2301], ["Pd", "4c", 0.1578, 0.25, 0.572], ["In", "4c", 0.1772, 0.25, 0.9]], "relaxed_in": "r²SCAN", "starting_structure": "a calculated one from the Materials Project"}, "values": {"energy_to_exchange_two_nearby_atoms_eV": 1.32}, "ground_state": {"method": "r²SCAN", "program": "dft", "energy_above_hull_meV_per_atom": 0, "magnetic_order": "none"}, "notes_on_the_results": {"notes": ["The cheapest pair is In–Pd1 (2.75 Å), whose exchange takes 1.32 eV.", "The mean distance to the atoms that were nearest to each site goes from 2.80 to 2.81 Å with Pd on In's site (9 Pd and 1 In, which end at 2.68 to 3.02 Å) and from 2.88 to 2.89 Å with In on Pd1's site (8 Pd and 4 In, which end at 2.68 to 3.14 Å).", "A learned potential (PET-OMat) gave DFT its first guesses, and found no other low minimum by pushing the atoms around this pair, leaving aside any in which it goes back. Also relaxed: In–Pd2 (2.73 Å), 0.04 eV higher; In–Pd1 (2.92 Å), 0.04 eV higher; In–Pd1 (2.80 Å), 0.12 eV higher; In–Pd2 (2.72 Å), 0.25 eV higher; In–Pd2 (2.95 Å), 0.58 eV higher. Part of that comparison is only on the relaxation's coarser k-points."]}, "run_times": {"this_property": ["The learned potential PET-OMat, relaxations of a supercell with an antisite pair (48 atoms, 6 defect positions): 31 s on 16 vCPUs (AMD EPYC).", "r²SCAN relaxation in a fixed cell, 7 runs (48 atoms, 3×3×3 k-mesh, 4 steps): 54 to 82 s each on 16 vCPUs (AMD EPYC), summing to 7.9 min.", "r²SCAN single point, 17 runs: from 17 s (12 atoms, 768 k-points) to 4.7 min (48 atoms, 192 k-points) on 16 vCPUs, summing to 37 min.", "r²SCAN single point (12 atoms, 108 k-points): 13 s on 4 vCPUs (AMD EPYC).", "Together these used 12 vCPU-hours.", "Its runs, timed or not, include those on the perfect crystal."]}}